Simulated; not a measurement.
{"material": "amorphous SiO₂/largely crystalline HfO₂ with an oxide layer of 75% Tl and 25% Ti", "family": "dipole layers between amorphous silica and largely crystalline hafnia", "design": {"dopant": "Tl", "codopant": "Ti", "share": 25}, "added_cations_1e14_per_cm2": {"Ti": 1.81, "Tl": 5.44}, "method": "Learned potentials made this structure. NEP89 quenched the two films, and PET-MAD relaxed them, and then, with every mass set to 25 u, melted the middle of the stack at 5000 K, held it at 3200 K for 4.5 ps, cooled it to 1400 K in 9 ps and then to 100 K, and relaxed it. r²SCAN at 500 eV (PAW, Γ point, dipole correction) then relaxed it for up to 12 steps, towards 0.12 eV/Å. Atoms tagged 0 stayed where the potentials put them, and those tagged 2 moved as one body. The undoped stacks' and crystalline oxides' values were calculated beforehand in the DFT code, with the same PAW files. A threshold shift is the vacuum step of a blank, which is the same stack with a layer of HfO₂, less this stack's.", "check_against_measurements": "This method missed its check: for six elements, differences between mean shifts were 0.32 V off, where 0.25 was allowed and predicting no change gives 0.44. That supports a large change's direction, and not its size. The other quantities are unchecked. Measured with Ti alone, in other stacks: about +0.25 V for 1 nm of its oxide (Maeng et al., Applied Physics Letters 96, 082905, 2010). No measured shift was compared for Tl.", "limits": "There is no silicon channel, gate metal or fixed charge, and the layer was put at the interface by hand. The potentials have no explicit long-range electrostatics. PET-MAD's energies favour large dipoles more than r²SCAN's do, so it probably exaggerates differences between layers. The slab's free faces can set its gap. The melt's height is fixed by an assumed volume for each oxide, which the added thickness mostly repeats.", "note": "This is one small glass. Its step scatters from glass to glass by 0.6 to 1.2 V, depending on the layer, so only the mean of many is a prediction. A state's shares are as the DFT code divides it among the atoms, and another division would give other shares.", "zero_of_the_shifts": "The blank only adds HfO₂ to HfO₂, which should shift nothing, yet its vacuum step lies 0.26 ± 0.05 V from that of the stack with no layer, for an unknown cause. So the zero of these shifts is unsure by about that much, and those from the blank were mostly more negative than the measured ones.", "threshold_shift_of_all_cells_V": {"mean": -0.962, "standard_error": 0.072, "cells": 125, "mean_from_the_stack_with_no_layer": -0.69}, "r2SCAN": {"vacuum_step_hafnia_less_silica_eV": -0.18, "slab_gap_eV": 2.733, "highest_filled_state_shares": {"O": 0.86, "Si": 0.0, "Hf": 0.05, "Tl": 0.09, "Ti": 0.0}, "lowest_empty_state_shares": {"O": 0.26, "Si": 0.0, "Hf": 0.02, "Tl": 0.68, "Ti": 0.04}, "threshold_shift_V": -0.874, "largest_force_left_eV_per_angstrom": 0.42, "dopants": {"Ti": {"effective_coordination_number": 4.21, "oxygen_bond_angstrom": 1.866, "share_of_its_oxygens_on_Si": 0.5, "share_of_its_oxygens_on_Hf": 0.38}, "Tl": {"effective_coordination_number": 3.33, "oxygen_bond_angstrom": 2.621, "share_of_its_oxygens_on_Si": 0.45, "share_of_its_oxygens_on_Hf": 0.6}}, "Si_O_Si_bridges": 44, "oxygens_on_one_Si": 8, "O_O_bonds": 0}, "structure_from_the_learned_potentials": {"cell_angstrom": [10.5, 10.5, 29.0], "elements": "O Si O O O Si Si Si Si O O Si O O Si O O Si O O O Si O O O O O Si Si Si O O O O O Si O Si O Si O O O Si Si O O O Si Si O O Si O Si O O O O O O Si O O Si O O O O O O Si Hf O O Hf O Hf O Hf O O Hf O Hf O O O O O Hf Hf Hf O O Hf O O O Hf O Hf O Hf O O O O Hf Hf Hf Hf O Hf O O O Hf O O O O O Hf O Hf O O O O Hf O O O O Hf O O O O O Hf O O O Tl Ti O O Tl O O Ti Tl Tl Tl O Tl O", "tags": "000101101000011110101101111000110100010111000001100111101000011001010111222211211122221111112221221122221111221112222112212122111112211121222211111111111111111", "positions_angstrom": [[9.705, 2.914, 5.25], [5.353, 4.503, 6.661], [2.316, 9.972, 5.775], [6.126, 3.988, 10.618], [0.91, 6.389, 7.59], [9.668, 6.64, 11.894], [7.607, 1.662, 12.304], [0.956, 6.766, 5.991], [2.018, 7.226, 11.49], [6.154, 0.969, 7.856], [7.594, 1.298, 5.688], [10.492, 2.656, 8.4], [0.578, 3.699, 7.305], [7.695, 8.993, 9.789], [5.101, 2.791, 11.008], [1.595, 7.305, 9.933], [2.129, 10.166, 10.213], [9.18, 1.547, 6.026], [4.804, 9.914, 10.061], [6.654, 5.392, 6.281], [1.148, 3.326, 11.59], [3.494, 9.824, 11.054], [1.204, 1.643, 8.778], [1.997, 9.974, 16.28], [8.918, 9.368, 12.201], [6.014, 2.162, 12.213], [9.872, 5.054, 11.842], [7.882, 5.614, 7.287], [3.874, 9.891, 6.311], [2.011, 6.292, 8.776], [0.58, 7.427, 12.217], [6.45, 6.451, 9.878], [5.508, 2.968, 6.144], [2.497, 5.726, 11.924], [10.183, 0.298, 5.677], [0.75, 9.684, 6.24], [4.953, 0.424, 5.608], [7.75, 7.402, 9.531], [9.308, 1.839, 7.625], [2.387, 4.316, 11.097], [10.04, 10.393, 10.045], [3.704, 3.469, 11.48], [0.666, 5.363, 5.168], [6.073, 1.426, 6.29], [3.725, 6.947, 6.474], [9.153, 5.271, 6.442], [5.13, 4.514, 8.282], [2.194, 4.819, 9.534], [10.021, 3.551, 11.321], [10.303, 4.247, 5.983], [4.221, 5.457, 6.016], [9.862, 3.32, 9.734], [0.934, 0.075, 9.217], [7.719, 0.782, 10.936], [6.315, 4.9, 9.342], [3.804, 10.355, 7.875], [10.452, 8.548, 17.515], [2.442, 7.147, 5.538], [4.506, 8.368, 6.236], [0.769, 9.697, 7.873], [0.193, 8.203, 5.774], [8.626, 9.968, 10.721], [7.693, 0.912, 13.713], [7.91, 7.113, 7.937], [4.909, 0.551, 8.825], [3.184, 8.32, 11.714], [7.689, 4.542, 8.508], [4.692, 1.902, 9.717], [3.37, 6.848, 8.07], [3.634, 0.315, 12.305], [9.02, 6.968, 10.451], [0.445, 9.491, 16.228], [0.834, 6.561, 23.393], [0.826, 2.559, 21.825], [0.834, 5.084, 22.01], [4.332, 1.307, 23.406], [9.46, 1.228, 19.823], [2.756, 10.068, 18.279], [2.584, 5.41, 23.826], [0.861, 2.061, 19.729], [7.687, 0.887, 18.027], [7.725, 8.355, 15.202], [6.082, 3.97, 22.299], [6.084, 0.159, 23.832], [0.831, 1.304, 23.405], [7.83, 10.338, 22.011], [6.072, 1.196, 19.97], [2.627, 3.616, 20.203], [2.39, 8.039, 18.094], [0.851, 3.42, 18.244], [5.994, 5.066, 18.426], [4.366, 2.282, 19.697], [7.833, 6.56, 23.396], [4.329, 7.808, 21.818], [0.832, 10.339, 22.004], [9.581, 4.934, 18.464], [2.581, 2.601, 23.78], [7.828, 2.56, 21.82], [2.605, 9.027, 20.192], [9.371, 10.218, 18.378], [6.085, 7.85, 23.773], [7.832, 1.309, 23.404], [4.333, 10.335, 22.017], [2.582, 3.968, 22.304], [9.486, 3.74, 20.13], [4.477, 0.844, 17.94], [2.732, 1.144, 19.78], [0.084, 8.729, 14.797], [6.082, 9.222, 22.301], [9.582, 9.225, 22.29], [6.123, 10.174, 18.59], [2.485, 4.85, 18.652], [0.846, 0.311, 18.57], [4.333, 6.555, 23.401], [2.576, 7.853, 23.771], [9.575, 2.604, 23.782], [7.828, 7.81, 21.811], [0.881, 7.618, 19.447], [4.664, 8.848, 18.098], [9.584, 5.415, 23.824], [4.332, 5.084, 22.01], [5.927, 6.528, 19.83], [9.583, 7.855, 23.761], [4.079, 7.53, 19.616], [4.329, 2.556, 21.82], [2.581, 9.221, 22.296], [9.684, 6.449, 19.824], [4.289, 3.573, 18.087], [7.754, 3.678, 18.091], [6.229, 9.027, 20.216], [7.832, 7.576, 19.786], [9.584, 0.16, 23.821], [6.083, 5.409, 23.824], [9.538, 8.956, 20.057], [7.822, 6.123, 18.373], [7.785, 2.389, 19.648], [2.578, 0.158, 23.824], [0.867, 5.919, 18.033], [7.832, 5.087, 22.008], [0.835, 7.809, 21.807], [6.079, 2.601, 23.775], [9.581, 3.972, 22.305], [6.045, 3.764, 20.107], [2.43, 6.312, 20.068], [4.118, 6.009, 18.136], [5.427, 10.256, 13.988], [8.932, 8.634, 13.924], [7.677, 8.707, 18.031], [8.92, 2.698, 12.165], [4.705, 2.366, 16.063], [9.144, 5.836, 16.329], [8.813, 6.941, 13.232], [7.763, 6.962, 16.575], [1.489, 0.812, 13.224], [0.755, 6.088, 15.307], [3.956, 7.466, 16.017], [9.832, 0.179, 16.357], [8.784, 2.286, 15.601], [6.264, 6.006, 16.462]]}, "structure_after_r2SCAN": {"cell_angstrom": [10.5, 10.5, 29.0], "elements": "O Si O O O Si Si Si Si O O Si O O Si O O Si O O O Si O O O O O Si Si Si O O O O O Si O Si O Si O O O Si Si O O O Si Si O O Si O Si O O O O O O Si O O Si O O O O O O Si Hf O O Hf O Hf O Hf O O Hf O Hf O O O O O Hf Hf Hf O O Hf O O O Hf O Hf O Hf O O O O Hf Hf Hf Hf O Hf O O O Hf O O O O O Hf O Hf O O O O Hf O O O O Hf O O O O O Hf O O O Tl Ti O O Tl O O Ti Tl Tl Tl O Tl O", "tags": "000101101000011110101101111000110100010111000001100111101000011001010111222211211122221111112221221122221111221112222112212122111112211121222211111111111111111", "positions_angstrom": [[9.705, 2.914, 5.25], [5.353, 4.503, 6.661], [2.316, 9.972, 5.775], [6.057, 4.037, 10.62], [0.91, 6.389, 7.59], [9.503, 6.823, 11.925], [7.552, 1.647, 12.087], [0.956, 6.766, 5.991], [1.942, 7.266, 11.492], [6.154, 0.969, 7.856], [7.594, 1.298, 5.688], [10.492, 2.656, 8.4], [0.578, 3.699, 7.305], [7.583, 9.081, 9.548], [5.03, 2.828, 10.967], [1.568, 7.311, 9.919], [2.082, 10.194, 10.246], [9.18, 1.547, 6.026], [4.768, 9.953, 10.088], [6.654, 5.392, 6.281], [1.028, 3.494, 11.644], [3.459, 9.856, 11.099], [1.204, 1.643, 8.778], [0.901, 11.03, 16.064], [8.849, 9.432, 11.848], [5.97, 2.172, 12.147], [9.618, 5.183, 11.862], [7.882, 5.614, 7.287], [3.874, 9.891, 6.311], [2.011, 6.292, 8.776], [0.499, 7.474, 12.207], [6.409, 6.489, 9.84], [5.508, 2.968, 6.144], [2.461, 5.778, 11.924], [10.183, 0.298, 5.677], [0.75, 9.684, 6.24], [4.953, 0.424, 5.608], [7.688, 7.47, 9.49], [9.308, 1.839, 7.625], [2.324, 4.371, 11.117], [9.962, 10.519, 9.863], [3.625, 3.472, 11.463], [0.666, 5.363, 5.168], [6.073, 1.426, 6.29], [3.725, 6.947, 6.474], [9.153, 5.271, 6.442], [5.13, 4.514, 8.282], [2.179, 4.829, 9.534], [9.91, 3.692, 11.316], [10.303, 4.247, 5.983], [4.221, 5.457, 6.016], [9.872, 3.383, 9.718], [0.931, 0.089, 9.201], [7.634, 0.923, 10.636], [6.307, 4.927, 9.337], [3.804, 10.355, 7.875], [9.367, 9.592, 17.369], [2.442, 7.147, 5.538], [4.506, 8.368, 6.236], [0.769, 9.697, 7.873], [0.193, 8.203, 5.774], [8.523, 10.084, 10.434], [7.618, 0.64, 13.336], [7.91, 7.113, 7.937], [4.909, 0.551, 8.825], [3.119, 8.349, 11.715], [7.689, 4.542, 8.508], [4.654, 1.93, 9.673], [3.37, 6.848, 8.07], [3.6, 0.332, 12.354], [8.946, 7.095, 10.423], [-0.63, 10.453, 16.042], [-0.319, 7.644, 23.114], [-0.327, 3.642, 21.546], [-0.319, 6.167, 21.73], [3.179, 2.39, 23.127], [8.316, 2.286, 19.553], [1.613, 11.155, 18.069], [1.431, 6.493, 23.547], [-0.29, 3.155, 19.463], [6.568, 1.954, 17.72], [6.818, 8.864, 14.675], [4.928, 5.053, 22.02], [4.931, 1.242, 23.553], [-0.323, 2.387, 23.126], [6.677, 11.42, 21.732], [4.933, 2.259, 19.671], [1.463, 4.686, 19.921], [1.285, 9.094, 17.857], [-0.297, 4.496, 17.947], [4.845, 6.112, 18.144], [3.22, 3.349, 19.43], [6.679, 7.643, 23.117], [3.176, 8.891, 21.539], [-0.321, 11.422, 21.725], [8.459, 5.997, 18.235], [1.428, 3.684, 23.501], [6.674, 3.643, 21.541], [1.454, 10.101, 19.921], [8.252, 11.276, 18.122], [4.932, 8.933, 23.494], [6.678, 2.392, 23.125], [3.18, 11.418, 21.738], [1.429, 5.051, 22.025], [8.36, 4.781, 19.873], [3.304, 1.922, 17.682], [1.581, 2.219, 19.552], [-0.778, 9.488, 14.706], [4.929, 10.305, 22.022], [8.428, 10.308, 22.011], [4.986, 11.238, 18.288], [1.36, 5.94, 18.397], [-0.287, 1.444, 18.272], [3.18, 7.638, 23.122], [1.423, 8.936, 23.492], [8.421, 3.687, 23.503], [6.675, 8.893, 21.532], [-0.261, 8.666, 19.222], [3.525, 9.928, 17.817], [8.43, 6.498, 23.544], [3.178, 6.167, 21.731], [4.794, 7.591, 19.531], [8.429, 8.938, 23.482], [2.956, 8.603, 19.349], [3.176, 3.639, 21.542], [1.428, 10.304, 22.017], [8.521, 7.522, 19.589], [3.118, 4.638, 17.807], [6.654, 4.702, 17.818], [5.075, 10.103, 19.918], [6.682, 8.654, 19.486], [8.43, 1.243, 23.542], [4.929, 6.492, 23.545], [8.381, 10.038, 19.794], [6.687, 7.168, 18.102], [6.646, 3.443, 19.394], [1.424, 1.241, 23.546], [-0.267, 7.006, 17.833], [6.678, 6.17, 21.729], [-0.319, 8.892, 21.528], [4.926, 3.684, 23.496], [8.427, 5.055, 22.026], [4.9, 4.826, 19.814], [1.333, 7.379, 19.822], [2.992, 7.091, 17.845], [5.141, 10.988, 14.301], [8.267, 9.223, 13.623], [6.542, 9.777, 17.721], [8.822, 2.728, 12.09], [2.902, 3.367, 15.76], [8.084, 6.605, 16.133], [8.608, 7.314, 13.176], [6.692, 7.76, 16.229], [1.219, 0.756, 13.129], [-0.246, 6.616, 15.167], [2.685, 8.594, 15.825], [8.72, 1.105, 16.072], [7.348, 3.217, 15.628], [5.177, 6.865, 16.146]]}, "run_times": ["melt and quench of 2 cells with the learned potential PET-MAD, 64 runs (159 atoms): 1,997 to 5,311 s each on 4 vCPUs (AMD EPYC, Intel Xeon).", "r²SCAN relaxation, 125 runs (159 atoms): 112 to 1,273 s each on 16 vCPUs (AMD EPYC, Intel Xeon).", "HSE06 single point, 4 runs (159 atoms): 459 to 720 s each on 16 vCPUs (AMD EPYC)."]}